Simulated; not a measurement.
{"formula": "SrF2", "space_group": "Fm-3m", "property": "sound speeds, the Debye temperature, and rough estimates of the thermal conductivity", "method": {"name": "Christoffel's equation for sound, starting from the crystal as relaxed in optB86b-vdW", "program": "VASP 6.6.1", "run_in": "optB86b-vdW", "by_quantity": ["Debye temperature, longitudinal speed of sound, transverse speed of sound: optB86b-vdW, from the elastic constants"], "in_general": "The elastic constants, from strained cells in the ground state's own method, give the speeds and the Debye temperature. Cahill's model gives the conductivity of a glass, and Slack's formula a rough one for the crystal, with no scattering calculated and the anharmonicity guessed from Poisson's ratio. In our test on 51 measured crystals, with r²SCAN's elastic constants, Slack's was typically off by a factor of 2.6, either way. The ground state's own program gives the stresses. Our own scripts fit the elastic constants to them, and apply the published formulas."}, "structure": {"cell": {"a": 5.801}, "sites": [["Sr", "4a", 0, 0, 0], ["F", "8c", 0.25, 0.25, 0.25]], "relaxed_in": "optB86b-vdW", "starting_structure": "a measured one from the Crystallography Open Database"}, "values": {"longitudinal_sound_speed_of_a_polycrystal_in_km/s": 5.23, "shear_sound_speed_of_a_polycrystal_in_km/s": 2.83, "Debye_mean_of_the_sound_speeds_in_km/s": 3.15, "highest_sound_speed_in_any_direction_in_km/s": 5.37, "lowest_sound_speed_in_any_direction_in_km/s": 2.71, "acoustic_impedance_of_a_polycrystal_in_MRayl": 22.4, "Debye_temperature_from_the_elastic_constants_in_K": 370, "least_lattice_thermal_conductivity_at_300_K_by_Cahill's_model_in_W/(m_K)": 0.85, "lattice_thermal_conductivity_at_300_K_by_Slack's_formula_in_W/(m_K)": 8.9}, "notes_on_the_results": {"notes": ["Sound, from the elastic constants by VASP's optB86b-vdW: in a polycrystal 5.23 km/s lengthwise and 2.83 in shear, from a bulk modulus of 71.6 GPa, a shear modulus of 34.2 GPa and a density of 4.27 g/cm³. Its acoustic impedance is 22.4 MRayl.", "The three waves' speeds in km/s are 5.37, 2.71 and 2.71 along a. Over all directions they range from 2.71 to 5.37.", "Debye temperature: 370 K, from a mean speed of 3.15 km/s, which is over the single crystal's directions and weights the slowest waves most.", "Cahill's model gives 0.85 W/(m K) at 300 K for the conductivity that its lattice would have as a glass, which is roughly the least that it could have.", "Slack's formula gives 8.9 W/(m K) at 300 K, for 3 atoms in the primitive cell and a Grüneisen parameter of 1.74, which is only guessed from Poisson's ratio, 0.29. No scattering of phonons was calculated."]}, "run_times": {"this_calculation": ["The learned potential PET-OMat, finite-difference Hessian to precondition DFT's relaxation, 2 runs (3 atoms): 9 s each on 4 vCPUs (AMD EPYC).", "VASP, optB86b-vdW relaxation in a fixed cell for the elastic constants, 2 runs (3 atoms, 7×7×7 k-mesh, 2 steps): 33 to 47 s each on 16 vCPUs (AMD EPYC).", "Together these used 23 vCPU-minutes."]}}